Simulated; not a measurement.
{"formula": "Ca3MnBr2Cl6", "space_group": "C2/m", "property": "Bader charges", "method": {"name": "r²SCAN+U+rVV10 (U = 1.7 eV on Mn), with Bader's analysis of the density", "program": "our DFT code", "known_error": "In our tests on over 100 crystals, our DFT code's and VASP's mean charges of an element differed by 0.01 e in the median, and by about 0.3 e at most, in perchlorates, where our DFT code's match a calculation with all the electrons."}, "notes": ["A Bader charge is not an oxidation state: in a salt it's usually smaller, and in an alloy it also counts how the atoms share the space.", "Our own script averages the atoms' charges, and gives any maximum of the density on a bond between two like atoms of a non-metal or metalloid to those atoms.", "The remaining notes are on the crystal's structure and ground state.", "In our tests on five chlorides and bromides, the gap in r²SCAN with a U was up to 1.5 eV too narrow.", "r²SCAN+U+rVV10 can choose the wrong magnetic order, or give one to a crystal that really has none."], "caution": "The crystal's structure or ground state is in some doubt; see the notes after the results.", "values": {"mean_charges_e": {"Ca": 1.59, "Mn": 1.47, "Br": -0.77, "Cl": -0.78}, "mean_basin_volumes_Å3": {"Ca": 13.3, "Mn": 11.7, "Br": 39.6, "Cl": 32.7}}, "structure": {"cell": {"a": 13.657, "b": 7.864, "c": 6.107, "beta": 92.87}, "sites": [["Ca", "2a", 0, 0, 0], ["Ca", "4f", 0.25, 0.25, 0.5], ["Mn", "2d", 0, 0.5, 0.5], ["Br", "4i", 0.1809, 0, 0.7897], ["Cl", "4i", 0.3399, 0, 0.2766], ["Cl", "8j", 0.0738, 0.2603, 0.2653]], "relaxed_in": "r²SCAN+U+rVV10 (U = 1.7 eV on Mn)", "starting_structure": "a calculated one from the Alexandria database"}, "ground_state": {"method": "r²SCAN+U+rVV10", "program": "our DFT code", "energy_above_hull_meV_per_atom": 48, "magnetic_order": "ferromagnetic", "kind_of_order_is_decided_in_this_method": false}, "notes_on_the_results": {"notes": ["The remaining notes are on the crystal's structure and ground state.", "The magnetic order is undecided, since the lowest states are too close to rank with confidence."]}, "run_times": {"this_property": ["Our DFT code, r²SCAN+U+rVV10 single point with Bader charges (12 atoms, 144 k-points, spin-polarised): 32 s on 16 vCPUs (AMD EPYC)."]}}